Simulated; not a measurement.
{"formula": "Ca2Al2O5", "space_group": "Fmmm", "property": "relaxed structure and formation energy", "method": {"name": "r²SCAN", "program": "dft", "known_error": "On oxides and halides in our tests, it missed measured formation enthalpies by 0.07 eV per atom and volumes by 1% on average. Its competing phases and elements may have used any of our builds. Put on one zero, their energies agreed within 0.13 meV per atom in nine of ten, but about one magnetic run in fifty ended in another state."}, "notes": ["A learned potential took the relaxation's first steps, and DFT finished it. No distortion of lower symmetry was looked for, except any that an order of spins or orbitals brings, so the crystal may be unstable against one.", "The hull is built from a list of measured and predicted phases of these elements, in the same method. Most of those were relaxed by a learned potential and then loosely by DFT, which in a few left the potential's cell as it was.", "A label such as Al1 counts that element's sites, in the structure's order.", "The formation energy is relative to fcc Ca, fcc Al and O₂ molecules.", "The gap in r²SCAN is typically 20 to 30% too narrow, by our tests."], "values": {"formation_energy_eV_per_atom": -3.28, "energy_above_hull_meV_per_atom": 28, "cohesive_energy_eV_per_atom": 6.12, "band_gap_eV": 4.18, "gap_is_direct": true, "least_direct_gap_eV": 4.18, "density_g_per_cm3": 3.47, "volume_Å3_per_atom": 11.37, "magnetic_order": "none", "dimensions_of_bonding": 3, "is_polar": false, "nearest_neighbours_Å": {"Al–O": 1.75, "Ca–O": 2.23}, "neighbours": {"Ca": "9 O (7 at 2.23 to 2.49 and 2 at 3.00 Å) and 2 Al at 2.97 Å", "Al1": "6 O (2 at 1.87, 2 at 1.90 and 2 at 2.06 Å) [AlO₆ octahedron, uneven bonds]", "Al2": "4 O (2 at 1.75 and 2 at 1.82 Å) [AlO₄, with angles of 87, 109 and 127°]", "O1 and O3": "2 Al at 1.87 to 1.90 Å (169 to 180° apart) and 4 Ca at 2.42 to 2.49 Å", "O2": "2 Al at 1.82 Å (93° apart) and 2 Ca at 2.23 Å", "O4": "2 Al at 1.75 and 2.06 Å (147° apart) and 4 Ca (2 at 2.43 and 2 at 3.00 Å)"}, "shortest_distances_of_other_pairs_Å": {"Al–Al": 2.63, "Ca–Ca": 3.09}, "lowest_mixture_of_other_formulas": [{"formula": "Ca5Al6O14", "space_group": "Cmc2_1", "share_of_atoms": 0.926, "formation_energy_eV_per_atom": -3.314, "structure_is_from": "the Materials Project"}, {"formula": "CaO", "space_group": "Fm-3m", "share_of_atoms": 0.074, "formation_energy_eV_per_atom": -3.219, "structure_is_from": "the Materials Project"}], "energy_above_that_mixture_meV_per_atom": 26}, "measured": ["Measured on Ca2Al2O5 (orthorhombic, Ima2): density 3480 kg/m³ (prepared at 2500 MPa, X-ray density).", "Measured on Ca2Al2O5 (Ima2): density 3.481 g/cm³ (X-ray density).", "Measured on Ca2Al2O5 (phase not stated): formation enthalpy -707 kcal/mol, or -3.41 eV/atom (298 K).", "Measured on Ca2Al2O5 (phase not stated): formation enthalpy -704 kcal/mol (298 K).", "Measured on Ca2Al2O5 (amorphous): formation enthalpy -695 kcal/mol (298 K, glass)."], "structure": {"cell": {"a": 7.439, "b": 7.616, "c": 14.447}, "sites": [["Ca", "16m", 0, 0.227, 0.1437], ["Al", "8d", 0.25, 0, 0.25], ["Al", "8g", 0.3232, 0, 0], ["O", "8f", 0.25, 0.25, 0.25], ["O", "8h", 0, 0.3356, 0], ["O", "8i", 0, 0, 0.2619], ["O", "16n", 0.2185, 0, 0.1082]], "relaxed_in": "r²SCAN", "before_relaxation": {"source": "a calculated one from the Alexandria database", "space_group": "Fmmm", "cell": {"a": 7.525, "b": 7.733, "c": 14.519}, "sites": [["Ca", "16m", 0, 0.2251, 0.1433], ["Al", "8d", 0.25, 0, 0.25], ["Al", "8g", 0.3236, 0, 0], ["O", "8f", 0.25, 0.25, 0.25], ["O", "8h", 0, 0.3365, 0], ["O", "8i", 0, 0, 0.2624], ["O", "16n", 0.2167, 0, 0.1079]]}}, "notes_on_the_results": {"notes": ["Through its 9 O, Ca shares faces with 5 Ca and 4 Al, edges with 2 Al, and corners with 9 Ca and 2 Al. Through its 6 O, Al1 shares faces with 8 Ca, and corners with 6 Al (Al–O–Al 147 to 180°). Through its 4 O, Al2 shares edges with 4 Ca and 1 Al, and corners with 4 Ca and 2 Al (Al–O–Al 147°).", "The crystal lies 28 meV per atom above another structure of this formula, a measured one (COD 9002389) in space group Ima2. That structure has a formation energy of −3.308 eV per atom and 11.3 Å³ per atom, and is listed with 18 atoms in its primitive cell. On its own mesh of k-points, that structure's gap is 4.3 eV in r²SCAN.", "No moments survive from a start with parallel spins.", "The band gap is direct, at Γ."]}, "run_times": {"relaxation_and_ground_state": ["The learned potential PET-MAD, first guess at the structure, which DFT may not use (18 atoms): 18 s on 4 vCPUs (Intel Xeon).", "r²SCAN single point, 2 runs (18 atoms): 11 s (45 k-points, spin-polarised) and 15 s (192 k-points) on 4 vCPUs (AMD EPYC).", "r²SCAN relaxation (18 atoms, 45 k-points, 5 steps): 6 s on 4 vCPUs (AMD EPYC).", "r²SCAN single point with band energies, 2 runs (18 atoms, 45 k-points): 6 s (bands at 4 k-points) and 15 s (bands at 54 k-points) on 4 vCPUs (AMD EPYC).", "Together these used 4.7 vCPU-minutes."]}}